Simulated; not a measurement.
{"formula": "ScMo3", "space_group": "Immm", "property": "electric field gradients and quadrupole couplings", "method": {"name": "r²SCAN", "program": "dft", "known_error": "In our tests on 74 crystals, 83 quadrupole couplings of various elements lay typically 10% from the measured ones, and within 25% four times in five, though small ones can be far off."}, "notes": ["The gradients are for atoms at rest. Vzz is the tensor's principal value of largest size. A coupling is the size of eQVzz/h, for the isotope's tabulated quadrupole moment Q (Stone, IAEA, INDC(NDS)-0833, 2021). A site's number counts its element's sites in the structure's order."], "caution": "Some of these results are doubtful; see the notes after them.", "values": {"sites": {"Sc": {"Vzz_1e21_V_per_m2": 1.34, "asymmetry": 0.74, "Vzz_axis": "along a", "isotope": "45Sc", "quadrupole_coupling_size_MHz": 7.14, "highest_NQR_line_MHz": 1.44}, "Mo1": {"Vzz_1e21_V_per_m2": -7.18, "asymmetry": 0.96, "isotope": "95Mo", "quadrupole_coupling_size_MHz": 3.82, "highest_NQR_line_MHz": 1.02}, "Mo2": {"Vzz_1e21_V_per_m2": 5.86, "asymmetry": 0.48, "isotope": "95Mo", "quadrupole_coupling_size_MHz": 3.12, "highest_NQR_line_MHz": 0.898}}}, "structure": {"cell": {"a": 3.181, "b": 4.607, "c": 9.078}, "sites": [["Sc", "2a", 0, 0, 0], ["Mo", "2c", 0.5, 0.5, 0], ["Mo", "4j", 0.5, 0, 0.2644]], "relaxed_in": "r²SCAN", "starting_structure": "a calculated one from the Alexandria database"}, "ground_state": {"method": "r²SCAN", "program": "dft", "energy_above_hull_meV_per_atom": 95, "magnetic_order": "none"}, "notes_on_the_results": {"notes": ["At Mo1 and Mo2, a coarser mesh of k-points may change the gradient by up to a quarter, or by 0.04 × 10²¹ V/m² where it is small.", "Where the asymmetry is near 1, Vzz's sign and axis say little."]}, "run_times": {"this_property": ["r²SCAN single point with electric field gradients, 2 runs (4 atoms): 13 s (6,000 k-points) and 34 s (16,000 k-points) on 16 vCPUs (Intel Xeon)."]}}